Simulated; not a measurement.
{"property": "XPS core-level shifts at a defect", "host": "monoclinic HfO₂", "formula": "HfO2", "space_group": "P2_1/c", "defect": "Mg on a site of Hf next to Sc on a site of Hf", "symbol": "Mg_Hf–Sc_Hf(-1)", "charge": -1, "series": ["Core-level shifts of Mg in monoclinic HfO₂", "Core-level shifts of Sc in monoclinic HfO₂", "Core-level shifts of the host's atoms around a guest on a site of Hf next to Sc on a site of Hf in monoclinic HfO₂"], "method": "Every value is calculated by DFT, and not measured, in the plane-wave PAW program VASP 6.6.1. The cell has 144 sites, on a lattice from r²SCAN in our DFT code, with one mean-value k-point, a cutoff of 410 eV and the PAW files Hf_sv_GW, Mg_GW, O and Sc_sv. The start is the lowest state of this charge in an earlier search of many sites, shapes and spins, in r²SCAN and HSE06. Its relaxation is in the meta-GGA r²SCAN, as a closed shell. That state's bonds, charges and core levels are used to choose at most three atoms, within 5.5 Å of the defect. On that structure, r²SCAN, the screened hybrid HSE06 and the GGA PBEsol give each one's binding energy as the difference of two total energies (ΔSCF), without and with a whole core hole. Its electron leaves the cell, the valence electrons relax, and the atoms and the other core electrons are held. The hole has no spin, and there is no spin–orbit coupling. Such an energy holds a constant of the PAW file, so only its shift is given, from a reference in the same supercell. Our own code aligns each cell with the perfect one by its far atoms' core levels, and takes out the potential of a charged defect's images, as Kumagai and Oba's point charges (Phys. Rev. B 89, 195205) in the crystal's calculated static permittivity. Bader charges are from critic2, with the smooth valence density summed in the whole density's basins, so they can differ from all-electron ones. The warm-ups start from neutral atoms' density, which in a charged cell draws a harmless warning from VASP's mixer (BRMIX).", "definitions": "A positive shift is to a higher binding energy. It's that between two peaks of one sample, with one Fermi level, in the limit of few defects. A defect that moves the Fermi level also moves all the peaks together, which isn't counted. A charged defect's own potential is counted, with no screening by free carriers or by a nearby defect of the other sign. The initial-state part is from the Kohn–Sham core level in the ground state, and the screening part is the rest, which is negative where the electrons screen the hole better than at the reference. The final state is the one that an SCF with a closed shell reached, and there are no satellites, widths or intensities. Few atoms lie beside a dilute defect, so a shift doesn't show that its peak could be seen. A small v is a vacancy.", "lab_check": "This method missed its lab check, whose mark was a mean miss of 25%. On 36 shifts of a host's atom with one or two known bonds changed, r²SCAN's mean miss was 0.63 eV, or 56% of the measured shifts' mean size (59% in HSE06 and 52% in PBEsol). Of the 34 that were measured at 0.3 eV or more, it gave 33 the right sign and 1 almost no shift, but it gave the smaller shift of Si–H in silicon the wrong sign. All are lines of O, C, Si, Ge or As, so no metal's line was checked, and none was measured at a lone defect in a bulk crystal. They are of the same bond at a surface, at an interface or in a film, where its strain, screening and charge differ. Our shift was too large in 13 of the 14 where our defect was charged (mostly O–H), and too small in 15 of the 22 where it was neutral. On 6 shifts between two forms of a guest, mostly in heavily doped or implanted samples, r²SCAN's mean miss was 2.55 eV (89%), with every sign right. Most of that miss is from two shifts in SiO₂ between forms of opposite charge, which it made about 2.5 times too large.", "known_error": "In our tests in r²SCAN, a cell about twice as large moved 35 shifts at 16 charged defects by a mean 0.02 eV (1.5% of their mean size) and at most 0.08, and 12 shifts at 6 neutral ones by a mean 0.04 eV (6%) and at most 0.15, at a deep defect in silicon. A cutoff of 600 eV with harder PAW files for the light elements moved 20 shifts by a mean 0.01 eV (0.7%). Like atoms' core levels in the perfect cells differ by up to 0.04 eV, and mostly by under 0.01, so a shift of under 0.1 eV means little. Searching 61 defects again, with three times the random moves, found a lower state at 7 of their 183 stable charges (4%).", "notes": ["In our test on one pair of gas molecules, the frozen core of this PAW file for Mg made the Mg 2p shift 13% larger than all-electron ΔSCF's in PySCF."], "lines": [{"line": "Mg 2p", "atom": "Mg1", "which": "the defect's own Mg", "neighbours_in_r²SCAN": "7 O at 2.03 to 2.30 Å", "Bader_charge_in_r²SCAN_e": 1.71, "against": "the line of Mg_Hf(-2) in the same crystal", "shift_eV": {"r²SCAN": 0.44, "HSE06": 0.47, "PBEsol": 0.41}, "agreement_between_methods": "The three methods agree on the sign. They span 0.06 eV, or 14% of their mean size.", "parts_in_r²SCAN_eV": {"initial_state": 0.44, "screening": 0.0}, "alignment_and_images_included_in_r²SCAN_eV": 0.14, "reference_sites_in_r²SCAN": [{"neighbours": "7 O at 2.01 to 2.49 Å", "Bader_charge_e": 1.71}]}, {"line": "Sc 2p", "atom": "Sc2", "which": "the defect's own Sc", "neighbours_in_r²SCAN": "6 O at 2.07 to 2.25 Å", "Bader_charge_in_r²SCAN_e": 2.09, "against": "the line of Sc_Hf(-1) in the same crystal", "shift_eV": {"r²SCAN": 0.07, "HSE06": 0.09, "PBEsol": 0.07}, "agreement_between_methods": "The three methods agree that it's within 0.1 eV of zero. They span 0.02 eV.", "parts_in_r²SCAN_eV": {"initial_state": 0.09, "screening": -0.02}, "alignment_and_images_included_in_r²SCAN_eV": -0.08, "reference_sites_in_r²SCAN": [{"neighbours": "7 O at 2.06 to 2.32 Å", "Bader_charge_e": 2.11}]}, {"line": "O 1s", "atom": "O4", "which": "the O whose bonds the defect changes most, or one of several such, which is on or near a site of its own, 2.1 Å from the nearest part of the defect", "neighbours_in_r²SCAN": "1 O at 1.50 Å, 1 Mg at 2.05 Å and 1 Hf at 2.20 Å", "Bader_charge_in_r²SCAN_e": -0.74, "against": "the line of O on the same kind of site in the perfect crystal", "note": "With the hole the lowest empty level lies only 0.19 eV in PBEsol above the highest filled one, at this k-point. So some charge may have fallen towards that hole, or another final state may lie close by, and this shift is less sure.", "shift_eV": {"r²SCAN": 1.94, "HSE06": 2.09, "PBEsol": 1.78}, "shift_from_the_mean_line_of_all_its_sites_eV": {"r²SCAN": 1.7, "HSE06": 1.83, "PBEsol": 1.54}, "agreement_between_methods": "The three methods agree on the sign. They span 0.31 eV, or 16% of their mean size.", "parts_in_r²SCAN_eV": {"initial_state": 1.79, "screening": 0.15}, "alignment_and_images_included_in_r²SCAN_eV": -0.33, "reference_sites_in_r²SCAN": [{"share": 0.5, "neighbours": "4 Hf at 2.14 to 2.25 Å", "Bader_charge_e": -1.35, "shift_from_the_mean_eV": 0.24}, {"is_this_atom's": true, "share": 0.5, "neighbours": "3 Hf at 2.04 to 2.14 Å", "Bader_charge_e": -1.29, "shift_from_the_mean_eV": -0.24}]}], "structure_in_r²SCAN": {"shape": "One Mg lies on a 7-fold site of Hf, with 7 O at 2.03 to 2.30 Å. One Sc lies on a 7-fold site of Hf, with 6 O at 2.07 to 2.25 Å. Those two atoms are 3.63 Å apart. Of the host's other atoms, these have drawn together: O–O from 2.79 to 1.50 Å.", "largest_force_eV_per_Å": 0.02, "triplet_above_the_closed_shell_at_this_structure_and_k_point_eV": 3.17, "nearest_and_most_shifted_atoms": {"columns": "atom, x, y and z (Å from the defect's middle), Bader charge (e), and initial-state shift (eV; Hf 4f, Mg 2p, O 1s and Sc 2p) from its own site in the perfect crystal, or for one of the defect's own atoms from its reference", "rows": ["Mg1 -0.208 -1.204 1.340 +1.71 +0.44", "Sc2 0.208 1.204 -1.340 +2.09 +0.09", "O3 -0.822 -2.526 -0.072 -1.38 -0.64", "O4 0.960 0.477 1.511 -0.74 +1.79", "O5 1.591 -2.137 1.705 -1.32 -0.63", "O6 1.447 -0.357 -1.908 -1.31 -0.41", "O7 -0.395 2.661 -2.691 -1.35 -0.25", "O8 1.976 2.157 -0.808 -1.31 -0.22", "O9 -1.218 0.073 -0.268 -1.38 -0.70", "O10 -1.255 -2.577 2.595 -1.37 -0.46", "O11 -0.876 0.103 -2.925 -1.35 -0.35", "O12 -0.788 2.743 -0.033 -1.35 -0.35", "O13 -1.703 0.125 2.441 -1.38 -0.58", "O14 0.897 0.025 2.935 -0.77 +2.19", "Hf15 -2.347 -3.570 0.943 +2.64 -0.28", "Hf16 -1.931 3.748 -1.662 +2.64 -0.19"]}, "references": {"Mg_Hf(-2)": "One Mg lies on a 7-fold site of Hf, with 7 O at 2.01 to 2.49 Å.", "Sc_Hf(-1)": "One Sc lies on a 7-fold site of Hf, with 7 O at 2.06 to 2.32 Å."}, "primitive_cell_Å": ["5.1136 0.0000 -0.0068", "0.0000 5.1816 0.0000", "-0.8647 0.0000 5.2237"], "supercell_matrix": [[-1, 2, -1], [1, 2, 1], [2, -1, -1]], "nearest_image_Å": 12.4}, "run_times": ["r²SCAN relaxation in VASP, with core levels and a triplet's single point, 3 runs (144 atoms): 692 to 1,106 s each on 16 vCPUs (AMD EPYC, Intel Xeon).", "r²SCAN relaxation of the perfect cell in VASP, with core levels and Bader charges (144 atoms): 341 s on 16 vCPUs (AMD EPYC).", "r²SCAN single point in VASP, and its Bader charges in critic2, 4 runs (144 atoms): 252 to 359 s each on 16 vCPUs (AMD EPYC, Intel Xeon).", "r²SCAN single points without a core hole and with each, in VASP, from a semilocal warm-up, 4 runs (144 atoms): 500 to 1,905 s each on 16 vCPUs (AMD EPYC).", "HSE06 single point without a core hole, in VASP, from a semilocal warm-up, 4 runs (144 atoms): 1,096 to 2,160 s each on 16 vCPUs (AMD EPYC, Intel Xeon).", "HSE06 single point with a core hole, in VASP, from a semilocal warm-up, 7 runs (144 atoms): 1,254 to 2,243 s each on 16 vCPUs (AMD EPYC, Intel Xeon).", "PBEsol single points without a core hole and with each, in VASP, from a semilocal warm-up, 4 runs (144 atoms): 219 to 1,084 s each on 16 vCPUs (AMD EPYC).", "PBEsol single point without a core hole, in VASP, from a semilocal warm-up (144 atoms): 222 s on 16 vCPUs (AMD EPYC)."]}